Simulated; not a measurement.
{"formula": "Ag2PbSbCl8", "space_group": "P2/m", "property": "relaxed structure and formation energy", "method": {"name": "r²SCAN+rVV10", "program": "dft"}, "notes": ["The values with spin–orbit coupling rest on a further run, with no atom moved. All the others leave it out. In our tests on four compounds of Pb, formation energies lay 0.12 eV per atom below measured enthalpies on average without the coupling, and 0.03 below with it.", "The hull is built from a list of measured and predicted phases of these elements, in the same method. Most of those were relaxed by a learned potential and then loosely by DFT, which in a few left the potential's cell as it was.", "In our tests the cohesive energies of 22 transition metals missed by 0.4 eV per atom on average, and a compound carries its elements' errors in proportion.", "Without spin–orbit coupling, which lowers free atoms of Tl, Pb, Bi and Po, the cohesive energy is too high.", "The states at the Fermi level are averaged over about 0.1 eV.", "A label such as Cl1 counts that element's sites, in the structure's order.", "The formation energy is relative to fcc Ag, fcc Pb, rhombohedral Sb and Cl₂ molecules.", "Our list of phases has no other structure of this formula, so none was compared."], "caution": "Some of these results are doubtful; see the notes after them.", "values": {"formation_energy_eV_per_atom": -0.94, "energy_above_hull_meV_per_atom": 73, "cohesive_energy_eV_per_atom": 2.83, "band_gap_eV": 0.0, "states_at_fermi_level_per_eV_per_atom": 0.25, "unenhanced_sommerfeld_coefficient_mJ_per_K2_per_mol_of_atoms": 0.58, "density_g_per_cm3": 4.32, "volume_Å3_per_atom": 26.54, "magnetic_order": "none", "formation_energy_with_spin_orbit_eV_per_atom": -0.91, "band_gap_with_spin_orbit_eV": 0.0, "states_at_fermi_level_with_spin_orbit_per_eV_per_atom": 0.25, "dimensions_of_bonding": 3, "is_polar": false, "nearest_neighbours_Å": {"Sb–Cl": 2.57, "Ag–Cl": 2.64, "Pb–Cl": 2.78}, "neighbours": {"Ag": "6 Cl (2 at 2.64, 2 at 2.68 and 2 at 2.73 Å) [AgCl₆ octahedron, angles 79 to 98°]", "Pb": "6 Cl (2 at 2.78 and 4 at 2.93 Å) [PbCl₆ octahedron, angles 79 to 101°]", "Sb": "6 Cl (2 at 2.57 and 4 at 2.59 Å) [SbCl₆ octahedron]", "Cl1": "2 Ag at 2.64 Å and 1 Pb at 2.78 Å", "Cl2": "1 Sb at 2.57 Å and 2 Ag at 2.73 Å", "Cl3": "1 Sb at 2.59 Å, 1 Ag at 2.68 Å and 1 Pb at 2.93 Å"}, "lowest_mixture_of_other_formulas": [{"formula": "AgSbCl6", "space_group": "P4_2/m", "share_of_atoms": 0.333, "formation_energy_eV_per_atom": -0.886, "structure_is_by_analogy": true}, {"formula": "AgCl", "space_group": "Fm-3m", "share_of_atoms": 0.25, "formation_energy_eV_per_atom": -0.673, "structure_is_from": "the Materials Project"}, {"formula": "PbCl2", "space_group": "Pnma", "share_of_atoms": 0.25, "formation_energy_eV_per_atom": -1.464, "structure_is_from": "the Materials Project"}, {"formula": "SbCl3", "space_group": "Pnma", "share_of_atoms": 0.167, "formation_energy_eV_per_atom": -1.099, "structure_is_from": "the Materials Project"}], "energy_above_that_mixture_meV_per_atom": 73}, "structure": {"cell": {"a": 6.15, "b": 8.106, "c": 6.39, "beta": 91.43}, "sites": [["Ag", "2i", 0, 0.2518, 0], ["Pb", "1g", 0.5, 0, 0.5], ["Sb", "1h", 0.5, 0.5, 0.5], ["Cl", "2m", 0.2289, 0, 0.1461], ["Cl", "2n", 0.2418, 0.5, 0.1777], ["Cl", "4o", 0.2583, 0.2789, 0.6701]], "relaxed_in": "r²SCAN+rVV10", "before_relaxation": {"source": "a calculated one from the Alexandria database", "space_group": "P-1", "cell": {"a": 6.398, "b": 6.524, "c": 8.285, "alpha": 91.98, "beta": 92.18, "gamma": 92.24}, "sites": [["Ag", "2i", 0.4912, 0.4928, 0.7499], ["Pb", "1a", 0, 0, 0], ["Sb", "1b", 0, 0, 0.5], ["Cl", "2i", 0.2103, 0.8113, 0.279], ["Cl", "2i", 0.2174, 0.8178, 0.7234], ["Cl", "2i", 0.2796, 0.3051, 0.5125], ["Cl", "2i", 0.2976, 0.3298, 0.0154]]}}, "notes_on_the_results": {"notes": ["DFT reaches this structure both by itself and after a learned potential has taken the relaxation's first steps. No distortion of lower symmetry was looked for, except any that an order of spins or orbitals brings, so the crystal may be unstable against one.", "The crystal's relaxation began in space group P-1 with 12 atoms in the primitive cell, and ended within 0.03 Å of the higher symmetry of space group P2/m.", "Through its 6 Cl, Ag shares edges with 2 Ag, and corners with 4 Pb and 4 Sb. Through its 6 Cl, Pb shares edges with 2 Sb, and corners with 8 Ag. Through its 6 Cl, Sb shares edges with 2 Pb, and corners with 8 Ag.", "No lower state came from starting with parallel or opposed spins.", "Its Fermi level lies about 0.3 eV below a gap of about 2.5 eV, with 1 hole between them for every 12 atoms.", "In our runs, under 1% of the halogen-rich crystals that began from a measured structure were metals without moments. So the real crystal may distort, split its valences or take moments, and have a gap, though HSE06 seldom opened one in such a metal's own structure."], "on_the_method": {"known_error": "On compounds with a large volume per atom in our tests, it missed measured formation enthalpies by 0.06 eV per atom and volumes by 1.7% on average. Its competing phases and elements may have used any of our builds. Put on one zero, their energies agreed within 0.13 meV per atom in nine of ten, but about one magnetic run in fifty ended in another state."}}, "run_times": {"relaxation_and_ground_state": ["The learned potential PET-MAD, first guess at the structure, which DFT may not use (12 atoms): 12 s on 4 vCPUs (Intel Xeon).", "r²SCAN+rVV10 single point, 11 runs: from 9 s (12 atoms, 64 k-points, light settings) to 26 s (24 atoms, 32 k-points, spin-polarised, light settings) on 16 vCPUs (Intel Xeon), summing to 3.1 min.", "r²SCAN+rVV10 relaxation, 4 runs (12 atoms): from 22 s (120 k-points, 6 steps) to 29 s (280 k-points, 5 steps) on 16 vCPUs, summing to 1.8 min.", "r²SCAN+rVV10 single point with band energies (12 atoms, 144 k-points, bands at 373 k-points): 25 s on 16 vCPUs (Intel Xeon).", "r²SCAN+rVV10 single point with density of states (12 atoms, 60 k-points, 480-point k-mesh for the density of states): 28 s on 16 vCPUs (Intel Xeon).", "r²SCAN+rVV10+SOC single point with density of states (12 atoms, 60 k-points, 480-point k-mesh for the density of states): 88 s on 16 vCPUs (Intel Xeon).", "Together these used 1.9 vCPU-hours."]}}